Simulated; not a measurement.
{"material": "amorphous B₆₁C₃₃H₆ at 1.824 g/cm³", "family": "covalent amorphous films", "design": {"base": "B", "second": "H", "second_percent": 6, "third": "C", "third_percent": 33, "fourth": null, "fourth_percent": 0, "packing": 68}, "nominal_atomic_percent": {"B": 61.0, "C": 33.0, "H": 6.0}, "method": "One cell of this glass, which learned potentials quenched from the melt and DFT then relaxed. One cell's values scatter about the glass's. Springs hindered gas molecules from forming while it was hot, and where there is Si they also hinder any O from bonding to C or H. The density is an input. So fast a quench leaves far more dangling bonds than a real film has, and the composition may really crystallise or unmix. VASP then calculated the cells in r²SCAN+rVV10 at one k-point, without spin. A cell counts as relaxed if no force is over 0.15 eV/Å. A learned potential proposes how the ions follow a strain or a field, and directions in which it slides are pinned. That can leave one cell's modulus a fifth too high. The moduli are Voigt's averages, an upper bound. Neighbours are counted within 0.4 Å of the sum of their covalent radii but not across four-membered rings, and their means are over the atoms other than hydrogen. The mean bond length averages each kind of bond's median, and leaves out bonds to hydrogen. The formation energy is from the elements' crystals and molecules, whose runs had their own cutoff and k-meshes, with no correction. The electrons' responses are plain r²SCAN's. The spectrum is of independent electrons on a finer mesh, with the empty bands raised by HSE06's shift. The index is at 633 nm, from ε∞ in a finite field, with that spectrum's dispersion. A defect's absorption can pull a cell's index below √ε∞.", "check_against_measurements": {"summary": "Against measurements on deposited films, at their measured densities, this method's mean error, and its root-mean-square error in a change, were: Young's modulus 15% high and 31% (9 cases, and 4 with no value); index 31% high and 76% (10 cases, and 7 with no value); dielectric constant κ 4% low and 23% (13 cases, and 1 with no value). Over amorphous materials of all sorts, they were 1% high and 2% for 50 bond lengths, and 1% high and 13% for 53 coordination numbers. The index did no better than predicting no change. No formation energy or thermal conductivity was compared.", "properties": {"Young's modulus": {"bar": "missed, with an error in a change of 31%, against a bar of 22% and 143% for predicting no change", "least_change_taken_as_resolved": "37%"}, "dielectric constant κ": {"bar": "missed, with an error in a change of 23%, against a bar of 15% and 40% for predicting no change", "least_change_taken_as_resolved": "27%"}, "mean bond length": {"bar": "missed, with an error in a change of 2.7% among films, against a bar of 2% and 22% for predicting no change", "least_change_taken_as_resolved": "4%"}, "mean coordination number": {"bar": "missed, with an error in a change of 13% (15% among films), against a bar of 10% and 69% for predicting no change", "least_change_taken_as_resolved": "17%"}}, "failed": {"refractive index": "an error in a change of 76%, against a bar of 3.5% and 18% for predicting no change"}}, "doubts": ["Its gap in r²SCAN is under 0.25 eV on the spectrum's finer mesh, and defect levels often inflate such a cell's ε∞, which here is 11.8."], "atoms_in_the_cell": {"B": 62, "C": 33, "H": 6}, "density_g_per_cm3": 1.824, "youngs_modulus_gpa": 197.761, "mean_coordination": 4.421, "mean_bond_length_angstrom": 1.69, "formation_energy_ev_per_atom": 0.331, "pressure_gpa": -8.338, "bulk_modulus_gpa": 109.976, "shear_modulus_gpa": 82.38, "electronic_dielectric_constant": 11.837, "hse06_gap_between_levels_at_gamma_ev": 0.77, "failures": ["It gave no ions' response. The learned potential, which proposes the ions' moves, kept sliding into other minima."], "structure_from_the_learned_potential": {"cubic_cell_side_angstrom": 9.921, "positions_angstrom": {"B": [[3.142, 1.232, 1.948], [3.14, 8.169, 4.255], [3.083, 0.931, 0.07], [8.565, 2.578, 9.132], [3.455, 8.578, 6.003], [5.109, 7.949, 6.238], [9.673, 3.569, 8.204], [6.127, 2.176, 7.617], [9.165, 3.446, 2.007], [1.635, 6.352, 1.48], [0.612, 3.05, 1.056], [0.924, 4.079, 9.498], [5.27, 6.592, 8.201], [2.779, 4.371, 6.123], [8.068, 1.985, 1.81], [4.742, 3.143, 8.075], [3.227, 9.192, 0.822], [4.281, 5.35, 3.365], [3.162, 0.744, 8.235], [6.587, 5.578, 0.326], [0.471, 2.378, 9.336], [3.077, 5.631, 1.837], [5.919, 5.292, 7.215], [1.517, 1.034, 9.13], [7.043, 2.839, 4.254], [8.146, 5.53, 9.251], [1.578, 9.836, 7.726], [1.335, 1.036, 2.226], [4.922, 6.287, 1.003], [3.542, 2.596, 0.879], [0.82, 5.842, 9.473], [1.639, 0.119, 0.766], [2.325, 4.969, 8.931], [2.182, 2.714, 1.981], [6.487, 1.183, 0.05], [4.144, 9.265, 2.329], [5.289, 3.368, 1.418], [1.673, 8.283, 0.304], [3.733, 0.79, 4.539], [3.259, 5.494, 4.726], [4.201, 9.604, 9.309], [5.668, 1.21, 6.252], [8.859, 7.17, 0.649], [8.462, 0.578, 8.205], [8.042, 0.908, 5.694], [3.463, 6.059, 6.339], [3.323, 8.051, 9.343], [3.984, 3.206, 6.471], [3.798, 5.367, 0.095], [5.529, 1.698, 2.733], [1.787, 8.11, 8.408], [0.683, 9.359, 9.209], [3.188, 8.975, 7.763], [0.701, 2.748, 2.974], [4.323, 3.68, 9.622], [1.247, 0.363, 4.957], [6.001, 7.15, 9.631], [5.444, 2.866, 5.525], [1.625, 6.436, 8.015], [4.221, 1.658, 7.345], [9.016, 1.831, 3.365], [3.303, 3.966, 2.484]], "C": [[9.184, 0.581, 6.745], [0.588, 0.316, 6.453], [1.957, 3.579, 3.511], [2.238, 4.236, 4.659], [6.725, 5.923, 8.609], [6.661, 8.552, 9.755], [7.336, 1.695, 8.658], [2.706, 9.575, 4.868], [9.001, 9.37, 9.187], [4.87, 3.906, 2.967], [4.968, 6.452, 6.694], [6.433, 1.974, 1.476], [4.074, 7.912, 2.985], [8.267, 2.21, 4.778], [4.293, 1.75, 5.709], [2.658, 6.996, 5.187], [0.535, 1.108, 3.547], [5.619, 3.767, 6.907], [6.677, 0.101, 5.831], [4.358, 6.847, 9.457], [0.586, 7.01, 0.753], [6.459, 8.685, 5.975], [2.39, 5.343, 7.346], [5.834, 9.665, 9.678], [9.56, 4.998, 8.881], [9.053, 2.41, 0.687], [8.184, 8.475, 9.867], [4.405, 6.63, 2.456], [5.324, 4.676, 0.541], [5.69, 3.046, 3.877], [4.301, 0.766, 3.027], [8.034, 5.824, 0.946], [8.52, 4.941, 2.146]], "H": [[9.913, 3.427, 7.047], [1.591, 7.003, 5.429], [7.324, 8.026, 5.854], [7.639, 4.853, 2.792], [9.237, 5.524, 2.728], [8.909, 2.894, 5.341]]}}, "structure_relaxed_by_dft": {"cubic_cell_side_angstrom": 9.921, "positions_angstrom": {"B": [[3.062, 1.269, 1.971], [3.278, 8.059, 4.371], [3.102, 0.901, 0.137], [8.59, 2.571, 9.25], [3.543, 8.835, 6.045], [5.074, 7.958, 6.085], [9.889, 3.488, 8.215], [6.14, 2.171, 7.621], [9.202, 3.509, 2.046], [1.643, 6.428, 1.513], [0.639, 3.024, 1.127], [0.977, 4.046, 9.571], [5.233, 6.61, 8.149], [2.498, 4.142, 6.265], [8.061, 1.939, 1.91], [4.732, 3.193, 8.047], [3.239, 9.154, 0.862], [4.234, 5.305, 3.235], [3.162, 0.773, 8.302], [6.608, 5.568, 0.17], [0.546, 2.375, 9.374], [3.1, 5.693, 1.847], [5.874, 5.321, 7.141], [1.549, 1.032, 9.177], [7.065, 2.767, 4.204], [8.213, 5.559, 9.164], [1.583, 9.863, 7.758], [1.307, 1.053, 2.244], [5.053, 6.338, 0.948], [3.38, 2.65, 0.774], [0.841, 5.793, 9.472], [1.661, 0.111, 0.811], [2.403, 4.918, 8.934], [2.175, 2.798, 2.11], [6.481, 1.251, 0.066], [4.127, 9.243, 2.35], [5.635, 3.565, 1.524], [1.724, 8.258, 0.314], [3.717, 0.794, 4.523], [3.069, 5.429, 4.413], [4.238, 9.629, 9.372], [5.659, 1.189, 6.305], [8.841, 7.175, 0.572], [8.489, 0.601, 8.228], [8.051, 0.854, 5.729], [3.32, 6.209, 6.423], [3.362, 8.07, 9.352], [3.848, 3.129, 6.503], [3.833, 5.41, 0.126], [5.487, 1.718, 2.722], [1.837, 8.126, 8.407], [0.695, 9.362, 9.267], [3.207, 9.045, 7.8], [0.591, 2.677, 3.142], [4.228, 3.719, 9.57], [1.212, 0.353, 4.966], [6.035, 7.193, 9.56], [5.337, 2.937, 5.481], [1.658, 6.439, 8.025], [4.184, 1.697, 7.401], [8.91, 1.729, 3.403], [3.358, 4.014, 2.356]], "C": [[9.173, 0.549, 6.769], [0.598, 0.31, 6.476], [1.861, 3.422, 3.666], [2.212, 4.15, 4.756], [6.74, 5.94, 8.464], [6.683, 8.591, 9.728], [7.344, 1.78, 8.666], [2.719, 9.535, 4.899], [9.026, 9.422, 9.226], [4.954, 3.886, 2.893], [4.859, 6.481, 6.655], [6.406, 2.076, 1.478], [4.194, 7.888, 3.054], [8.233, 2.157, 4.849], [4.291, 1.715, 5.723], [2.633, 6.78, 5.085], [0.526, 1.081, 3.601], [5.537, 3.807, 6.826], [6.66, 0.09, 5.827], [4.377, 6.853, 9.434], [0.556, 6.963, 0.739], [6.442, 8.666, 5.859], [2.37, 5.3, 7.329], [5.867, 9.729, 9.713], [9.56, 4.884, 8.862], [8.996, 2.467, 0.794], [8.192, 8.489, 9.848], [4.507, 6.653, 2.399], [5.357, 4.678, 0.486], [5.687, 3.05, 3.911], [4.237, 0.816, 3.001], [8.046, 5.84, 0.87], [8.516, 4.989, 2.104]], "H": [[0.205, 3.265, 7.065], [1.556, 6.847, 5.282], [7.312, 8.013, 5.708], [7.61, 4.927, 2.733], [9.189, 5.631, 2.688], [8.911, 2.852, 5.359]]}}, "run_times": ["melt and quenches on learned NEPs in LAMMPS, and an anneal on PET-MAD-S 1.6, 6 runs (101 to 105 atoms): 2,741 to 2,940 s each on 4 vCPUs (Intel Xeon).", "r²SCAN+rVV10 relaxation in VASP, 6 runs (101 to 105 atoms): 524 to 1,590 s each on 16 vCPUs (AMD EPYC, Intel Xeon).", "r²SCAN response to a field in VASP, 4 runs (101 to 105 atoms): 650 to 1,827 s each on 16 vCPUs (AMD EPYC, Intel Xeon).", "r²SCAN response to a field in VASP (again, by damped steps, as the Born charges had missed their sum rule), with no result: 8,344 s on 16 vCPUs (AMD EPYC).", "r²SCAN+rVV10 force constants in VASP, 2 runs (104 to 105 atoms): 619 to 751 s each on 16 vCPUs (AMD EPYC).", "r²SCAN+rVV10 elastic constants in VASP, 5 runs (101 to 105 atoms): 831 to 1,391 s each on 16 vCPUs (AMD EPYC).", "HSE06 levels in VASP, 4 runs (101 to 105 atoms): 54 to 104 s each on 16 vCPUs (AMD EPYC, Intel Xeon).", "r²SCAN optical spectrum in VASP, 4 runs (101 to 105 atoms): 202 to 369 s each on 16 vCPUs (AMD EPYC, Intel Xeon).", "r²SCAN response to a field in VASP (again, by damped steps, as the Born charges had missed their sum rule) (101 atoms): 5,114 s on 16 vCPUs (AMD EPYC).", "r²SCAN+rVV10 force constants in VASP, with no result, 2 runs: 373 to 518 s each on 16 vCPUs (AMD EPYC).", "r²SCAN+rVV10 elastic constants in VASP, with no result: 250 s on 16 vCPUs (Intel Xeon)."]}